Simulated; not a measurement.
{"material": "amorphous SiO₂/largely crystalline HfO₂ with an oxide layer of 75% Sm and 25% Ti", "family": "dipole layers between amorphous silica and largely crystalline hafnia", "design": {"dopant": "Ti", "codopant": "Sm", "share": 75}, "added_cations_1e14_per_cm2": {"Sm": 5.44, "Ti": 1.81}, "method": "Learned potentials made this structure. NEP89 quenched the two films, and PET-MAD relaxed them, and then, with every mass set to 25 u, melted the middle of the stack at 5000 K, held it at 3200 K for 4.5 ps, cooled it to 1400 K in 9 ps and then to 100 K, and relaxed it. r²SCAN in our DFT code at 500 eV (PAW, Γ point, dipole correction) then relaxed it for up to 12 steps, towards 0.12 eV/Å. Atoms tagged 0 stayed where the potentials put them, and those tagged 2 moved as one body. The undoped stacks' and crystalline oxides' values were calculated beforehand in our DFT code, with the same PAW files. A threshold shift is the vacuum step of a blank, which is the same stack with a layer of HfO₂, less this stack's. The learned potential is poor for open 4f shells, so it melted Y in place of Sm, and only the DFT relaxation tells the two apart. There Sm is trivalent, with its 4f electrons held in the core, so their levels are left out of the gap.", "check_against_measurements": "This method missed its check: for six elements, differences between mean shifts were 0.32 V off, where 0.25 was allowed and predicting no change gives 0.44. That supports a large change's direction, and not its size. The other quantities are unchecked. No measured shift was compared for Sm. Measured with Ti alone, in other stacks: about +0.25 V for 1 nm of its oxide (Maeng et al., Applied Physics Letters 96, 082905, 2010).", "limits": "There is no silicon channel, gate metal or fixed charge, and the layer was put at the interface by hand. The potentials have no explicit long-range electrostatics. PET-MAD's energies favour large dipoles more than r²SCAN's do, so it probably exaggerates differences between layers. The slab's free faces can set its gap. The melt's height is fixed by an assumed volume for each oxide, which the added thickness mostly repeats.", "note": "This is one small glass. Its step scatters from glass to glass by 0.6 to 1.2 V, depending on the layer, so only the mean of many is a prediction. A state's shares are as our DFT code divides it among the atoms, and another division would give other shares.", "caution": "Some of these results are doubtful; see the notes after them.", "zero_of_the_shifts": "The blank only adds HfO₂ to HfO₂, which should shift nothing, yet its vacuum step lies 0.26 ± 0.05 V from that of the stack with no layer, for an unknown cause. So the zero of these shifts is unsure by about that much, and those from the blank were mostly more negative than the measured ones.", "threshold_shift_of_all_cells_V": {"mean": -0.375, "standard_error": 0.073, "cells": 128, "mean_from_the_stack_with_no_layer": -0.11}, "r2SCAN": {"vacuum_step_hafnia_less_silica_eV": -0.023, "slab_gap_eV": 3.357, "highest_filled_state_shares": {"O": 0.95, "Si": 0.0, "Hf": 0.05, "Sm": 0.0, "Ti": 0.0}, "lowest_empty_state_shares": {"O": 0.2, "Si": 0.01, "Hf": 0.0, "Sm": 0.03, "Ti": 0.76}, "threshold_shift_V": -1.904, "largest_force_left_eV_per_angstrom": 0.078, "dopants": {"Sm": {"effective_coordination_number": 4.99, "oxygen_bond_angstrom": 2.304, "share_of_its_oxygens_on_Si": 0.19, "share_of_its_oxygens_on_Hf": 0.67}, "Ti": {"effective_coordination_number": 4.1, "oxygen_bond_angstrom": 1.849, "share_of_its_oxygens_on_Si": 0.44, "share_of_its_oxygens_on_Hf": 0.22}}, "Si_O_Si_bridges": 44, "oxygens_on_one_Si": 8, "O_O_bonds": 0}, "structure_from_the_learned_potentials": {"cell_angstrom": [10.5, 10.5, 29.0], "elements": "O O O O Si O O Si Si Si O O Si O O O O Si Si O O O O O Si Si O Si O O O O O Si Si Si O Si Si Si Si O O O O O O Si O O O O O O O O O O Si Si Si O O Si O O Si O O O Si O O O O O Hf O O Hf O O O O Hf O O O O O O O Hf O Hf O Hf O O Hf O O Hf Hf Hf Hf O Hf Hf O O Hf O O Hf O O O O O O Hf Hf O Hf O O O O O Hf Hf Hf O O Hf O Hf O O Hf O O O O O O O O Sm Sm O O O Ti O O Sm O O Sm Sm Sm Ti O", "tags": "101101000001100010010001011001010111111110001101100101011110111010010001211112222122122111112211122211121112211212122121211121121212222212211222111111111111111111111", "positions_angstrom": [[2.659, 6.982, 9.883], [8.428, 9.501, 7.296], [1.148, 2.541, 9.566], [9.152, 5.097, 12.407], [6.46, 1.243, 5.82], [1.041, 9.302, 12.548], [7.334, 5.438, 5.537], [0.918, 10.482, 6.334], [5.293, 10.36, 8.065], [8.407, 6.592, 5.995], [3.147, 2.494, 5.903], [7.28, 4.846, 13.981], [6.522, 8.03, 10.961], [2.041, 4.934, 5.873], [6.105, 4.55, 7.787], [6.341, 0.931, 7.412], [5.222, 0.096, 9.637], [0.314, 2.493, 8.147], [7.405, 8.448, 7.992], [1.751, 9.926, 10.007], [0.814, 1.424, 7.057], [8.409, 8.034, 5.165], [5.873, 8.886, 7.603], [4.588, 5.135, 10.046], [0.693, 5.272, 6.741], [5.004, 10.347, 12.449], [5.424, 1.338, 11.836], [3.574, 0.929, 5.948], [9.287, 2.164, 8.54], [5.302, 2.743, 9.55], [3.861, 0.274, 7.424], [3.595, 9.785, 11.856], [2.281, 0.068, 5.436], [0.505, 9.415, 9.115], [3.82, 6.652, 13.825], [0.277, 5.126, 12.173], [7.114, 6.662, 11.658], [1.134, 6.643, 9.519], [8.996, 1.218, 9.827], [7.878, 6.035, 12.992], [2.044, 10.137, 11.59], [7.872, 6.982, 7.487], [10.147, 10.115, 5.386], [5.003, 0.852, 5.15], [6.199, 9.269, 12.028], [0.15, 7.918, 9.57], [0.218, 3.897, 7.406], [5.863, 1.442, 10.286], [1.804, 1.247, 11.832], [9.927, 5.966, 5.97], [1.153, 6.205, 7.969], [5.084, 7.651, 10.34], [7.592, 0.254, 5.16], [10.206, 3.719, 15.392], [3.555, 4.084, 7.914], [7.454, 1.271, 10.185], [3.663, 6.38, 12.223], [3.403, 5.306, 14.606], [0.791, 2.289, 11.146], [6.264, 4.364, 6.155], [3.996, 6.52, 10.651], [9.714, 10.316, 9.509], [0.585, 5.645, 10.675], [4.898, 4.13, 8.827], [9.72, 1.794, 11.194], [6.743, 2.852, 5.705], [3.355, 4.049, 6.288], [0.954, 5.721, 13.499], [0.94, 9.397, 7.538], [4.732, 4.597, 5.6], [8.635, 9.6, 5.687], [7.43, 8.464, 9.652], [4.584, 9.539, 22.035], [5.508, 9.793, 19.311], [0.792, 0.598, 19.652], [6.391, 7.532, 19.355], [10.278, 4.196, 17.637], [7.352, 0.793, 23.794], [2.054, 9.537, 21.828], [0.812, 2.539, 23.417], [7.352, 7.795, 23.806], [9.255, 5.833, 18.331], [7.352, 4.288, 23.8], [4.909, 4.293, 23.843], [4.665, 0.991, 18.557], [4.909, 7.787, 23.845], [4.588, 2.541, 22.029], [8.695, 7.894, 20.163], [8.313, 0.807, 20.196], [8.453, 4.207, 20.271], [0.608, 2.379, 17.832], [3.233, 9.579, 18.066], [6.057, 2.54, 23.423], [9.831, 9.539, 22.037], [4.488, 4.227, 18.549], [1.201, 5.362, 16.653], [7.509, 2.542, 19.522], [4.91, 0.792, 23.845], [7.303, 6.048, 21.845], [6.056, 9.539, 23.426], [5.163, 8.047, 16.681], [3.274, 7.841, 20.237], [7.758, 0.722, 16.347], [0.807, 6.04, 23.419], [1.751, 2.384, 19.621], [1.946, 9.546, 19.69], [3.272, 4.372, 20.234], [3.469, 7.79, 22.314], [6.052, 6.04, 23.426], [2.339, 2.978, 15.026], [6.774, 1.13, 18.06], [8.716, 7.791, 22.328], [6.994, 2.408, 15.263], [7.302, 9.541, 21.841], [7.759, 6.06, 19.697], [4.586, 6.042, 22.026], [10.164, 4.293, 23.848], [0.883, 4.402, 19.38], [2.106, 7.793, 23.792], [4.473, 1.004, 16.541], [9.832, 6.043, 22.033], [2.039, 6.086, 19.689], [7.503, 9.51, 19.562], [3.286, 0.792, 20.174], [3.472, 4.291, 22.311], [3.601, 6.121, 18.37], [5.503, 2.66, 19.504], [2.059, 2.542, 21.828], [1.824, 10.192, 15.234], [2.106, 4.287, 23.785], [4.635, 7.978, 18.589], [3.474, 0.79, 22.312], [8.72, 4.292, 22.326], [10.165, 0.791, 23.846], [9.835, 2.543, 22.034], [0.811, 9.537, 23.418], [8.476, 9.581, 17.75], [8.722, 0.791, 22.323], [2.105, 0.788, 23.782], [5.014, 3.954, 16.6], [6.819, 7.865, 15.234], [2.056, 6.046, 21.832], [10.163, 7.788, 23.85], [7.308, 2.546, 21.839], [8.189, 7.35, 13.84], [6.395, 4.971, 18.633], [7.733, 6.738, 16.522], [9.368, 1.132, 15.177], [2.847, 7.871, 14.397], [0.872, 1.596, 15.872], [7.073, 4.593, 16.498], [3.221, 2.576, 18.275], [0.975, 7.797, 19.015], [4.714, 0.255, 13.973], [1.646, 4.72, 15.024], [0.748, 3.553, 12.15], [5.304, 7.192, 14.116], [8.708, 2.997, 14.001], [10.478, 8.162, 15.457], [6.86, 9.825, 15.381], [9.73, 7.778, 17.449], [4.614, 2.49, 15.054], [3.958, 9.578, 15.702], [1.184, 8.742, 14.343], [8.419, 3.216, 17.698]]}, "structure_after_r2SCAN": {"cell_angstrom": [10.5, 10.5, 29.0], "elements": "O O O O Si O O Si Si Si O O Si O O O O Si Si O O O O O Si Si O Si O O O O O Si Si Si O Si Si Si Si O O O O O O Si O O O O O O O O O O Si Si Si O O Si O O Si O O O Si O O O O O Hf O O Hf O O O O Hf O O O O O O O Hf O Hf O Hf O O Hf O O Hf Hf Hf Hf O Hf Hf O O Hf O O Hf O O O O O O Hf Hf O Hf O O O O O Hf Hf Hf O O Hf O Hf O O Hf O O O O O O O O Sm Sm O O O Ti O O Sm O O Sm Sm Sm Ti O", "tags": "101101000001100010010001011001010111111110001101100101011110111010010001211112222122122111112211122211121112211212122121211121121212222212211222111111111111111111111", "positions_angstrom": [[2.835, 7.096, 9.735], [8.428, 9.501, 7.296], [1.182, 2.533, 9.539], [9.415, 5.244, 12.204], [6.46, 1.243, 5.82], [1.236, 9.226, 12.416], [7.334, 5.438, 5.537], [0.918, 10.482, 6.334], [5.293, 10.36, 8.065], [8.407, 6.592, 5.995], [3.147, 2.494, 5.903], [7.592, 4.888, 13.825], [6.663, 8.047, 10.908], [2.041, 4.934, 5.873], [6.105, 4.55, 7.787], [6.341, 0.931, 7.412], [5.255, 0.111, 9.627], [0.314, 2.493, 8.147], [7.405, 8.448, 7.992], [1.887, 9.982, 9.921], [0.814, 1.424, 7.057], [8.409, 8.034, 5.165], [5.873, 8.886, 7.603], [4.63, 5.148, 10.028], [0.693, 5.272, 6.741], [5.168, 10.371, 12.381], [5.522, 1.388, 11.79], [3.574, 0.929, 5.948], [9.287, 2.164, 8.54], [5.318, 2.741, 9.516], [3.861, 0.274, 7.424], [3.749, 9.836, 11.791], [2.281, 0.068, 5.436], [0.593, 9.429, 9.132], [4.136, 6.635, 13.731], [0.53, 5.163, 12.094], [7.255, 6.665, 11.546], [1.303, 6.684, 9.484], [9.048, 1.212, 9.833], [8.123, 6.094, 12.842], [2.195, 10.141, 11.51], [7.872, 6.982, 7.487], [10.147, 10.115, 5.386], [5.003, 0.852, 5.15], [6.349, 9.297, 11.944], [0.293, 7.932, 9.633], [0.218, 3.897, 7.406], [5.918, 1.458, 10.24], [1.874, 1.232, 11.797], [9.927, 5.966, 5.97], [1.153, 6.205, 7.969], [5.256, 7.673, 10.216], [7.592, 0.254, 5.16], [10.572, 3.801, 15.306], [3.555, 4.084, 7.914], [7.503, 1.256, 10.154], [3.848, 6.505, 12.128], [3.79, 5.208, 14.396], [0.866, 2.278, 11.12], [6.264, 4.364, 6.155], [4.13, 6.597, 10.559], [9.805, 10.328, 9.533], [0.939, 5.587, 10.6], [4.898, 4.13, 8.827], [9.777, 1.817, 11.194], [6.743, 2.852, 5.705], [3.355, 4.049, 6.288], [1.254, 5.738, 13.39], [0.94, 9.397, 7.538], [4.732, 4.597, 5.6], [8.635, 9.6, 5.687], [7.558, 8.529, 9.617], [5.127, 9.61, 21.915], [6.024, 9.867, 19.16], [1.316, 0.658, 19.556], [6.901, 7.597, 19.276], [10.771, 4.237, 17.569], [7.896, 0.864, 23.675], [2.598, 9.609, 21.709], [1.356, 2.611, 23.297], [7.896, 7.867, 23.686], [9.641, 5.836, 18.127], [7.895, 4.36, 23.681], [5.452, 4.365, 23.723], [5.147, 1.073, 18.409], [5.452, 7.859, 23.726], [5.131, 2.613, 21.91], [9.228, 7.955, 20.002], [8.803, 0.875, 20.06], [8.988, 4.264, 20.15], [1.1, 2.445, 17.796], [3.726, 9.624, 17.973], [6.601, 2.611, 23.304], [10.374, 9.61, 21.918], [4.996, 4.297, 18.431], [1.682, 5.377, 16.532], [7.987, 2.612, 19.408], [5.454, 0.863, 23.726], [7.847, 6.12, 21.726], [6.599, 9.61, 23.307], [5.629, 8.044, 16.59], [3.811, 7.911, 20.13], [8.15, 0.773, 16.212], [1.35, 6.111, 23.3], [2.279, 2.459, 19.533], [2.459, 9.608, 19.601], [3.792, 4.439, 20.122], [4.013, 7.861, 22.195], [6.595, 6.112, 23.307], [2.649, 2.992, 14.849], [7.196, 1.252, 17.902], [9.26, 7.863, 22.208], [7.41, 2.43, 15.105], [7.845, 9.612, 21.722], [8.256, 6.11, 19.605], [5.13, 6.113, 21.907], [10.708, 4.365, 23.728], [1.39, 4.508, 19.278], [2.649, 7.864, 23.673], [4.833, 1.092, 16.414], [10.376, 6.115, 21.914], [2.574, 6.157, 19.592], [7.998, 9.573, 19.471], [3.805, 0.865, 20.05], [4.016, 4.362, 22.192], [4.114, 6.19, 18.262], [5.98, 2.724, 19.401], [2.602, 2.614, 21.709], [2.08, 10.068, 15.145], [2.649, 4.358, 23.666], [5.154, 8.039, 18.506], [4.018, 0.861, 22.192], [9.264, 4.363, 22.207], [10.709, 0.863, 23.726], [10.378, 2.615, 21.914], [1.354, 9.609, 23.299], [8.916, 9.716, 17.621], [9.266, 0.862, 22.204], [2.649, 0.859, 23.663], [5.51, 4.059, 16.49], [7.167, 7.938, 15.096], [2.6, 6.118, 21.713], [10.707, 7.859, 23.73], [7.851, 2.617, 21.72], [8.464, 7.433, 13.626], [6.903, 5.012, 18.57], [8.174, 6.892, 16.357], [9.759, 1.143, 15.028], [3.125, 7.772, 14.357], [1.28, 1.556, 15.817], [7.646, 4.667, 16.377], [3.708, 2.67, 18.159], [1.511, 7.847, 18.926], [4.98, 0.266, 13.9], [1.975, 4.717, 14.895], [0.845, 3.538, 12.126], [5.605, 7.223, 14.002], [9.118, 2.982, 13.778], [10.747, 8.032, 15.223], [7.238, 9.89, 15.233], [10.191, 7.859, 17.353], [5.005, 2.639, 14.866], [4.273, 9.555, 15.642], [1.478, 8.646, 14.197], [8.946, 3.192, 17.611]]}, "notes_on_the_results": {"known_limit": "Where our DFT code holds a lanthanide's 4f shell in the core, it uses pslibrary's PAW files with an added f projector. That projector was set by agreement with VASP, so a repeat in VASP isn't wholly independent. "}, "run_times": ["melt and quench of 2 cells with the learned potential PET-MAD, 64 runs (165 atoms): 2,816 to 5,030 s each on 4 vCPUs (AMD EPYC, Intel Xeon).", "r²SCAN relaxation in our DFT code, 128 runs (165 atoms): 167 to 1,316 s each on 16 vCPUs (AMD EPYC, Intel Xeon).", "HSE06 single point in our DFT code, 4 runs (165 atoms): 504 to 948 s each on 16 vCPUs (AMD EPYC, Intel Xeon)."]}